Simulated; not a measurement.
{"formula": "IrCu2Ga8", "space_group": "C2/m", "property": "electric field gradients and quadrupole couplings", "method": {"name": "r²SCAN", "program": "dft", "known_error": "These runs use's own PAW data, which differ from the ground state's."}, "notes": ["The gradients are for atoms at rest. Vzz is the tensor's principal value of largest size. A coupling is the size of eQVzz/h, for the isotope's tabulated quadrupole moment Q (Stone, IAEA, INDC(NDS)-0833, 2021). A site's number counts its element's sites in the structure's order.", "Spin–orbit coupling is left out, which can move the gradients at and beside Ir. In our tests it moved some heavy elements' by next to nothing, and Bi's in Bi₂Se₃ by over half."], "caution": "Some of these results are doubtful; see the notes after them.", "structure": {"cell": {"a": 16.835, "b": 4.038, "c": 5.33, "beta": 100.78}, "sites": [["Ir", "2a", 0, 0, 0], ["Cu", "4i", 0.3045, 0, 0.3765], ["Ga", "4i", 0.1228, 0, 0.7956], ["Ga", "4i", 0.135, 0, 0.3224], ["Ga", "4i", 0.2867, 0, 0.8676], ["Ga", "4i", 0.4955, 0, 0.725]], "relaxed_in": "r²SCAN", "starting_structure": "a calculated one from the Alexandria database"}, "values": {"sites": {"Ir": {"Vzz_1e21_V_per_m2": -3.99, "asymmetry": 0.81, "Vzz_axis": "at 60° to its shortest bond (to Ga)", "isotope": "191Ir", "quadrupole_coupling_size_MHz": 78.8, "highest_NQR_line_MHz": 43.5}, "Cu": {"Vzz_1e21_V_per_m2": -0.23, "asymmetry": 0.62, "isotope": "63Cu", "quadrupole_coupling_size_MHz": 1.21, "highest_NQR_line_MHz": 0.642}, "Ga1": {"Vzz_1e21_V_per_m2": -10.0, "asymmetry": 0.13, "isotope": "69Ga", "quadrupole_coupling_size_MHz": 41.4, "highest_NQR_line_MHz": 20.8}, "Ga2": {"Vzz_1e21_V_per_m2": -4.89, "asymmetry": 0.06, "isotope": "69Ga", "quadrupole_coupling_size_MHz": 20.2, "highest_NQR_line_MHz": 10.1}, "Ga3": {"Vzz_1e21_V_per_m2": 3.54, "asymmetry": 0.05, "isotope": "69Ga", "quadrupole_coupling_size_MHz": 14.6, "highest_NQR_line_MHz": 7.32}, "Ga4": {"Vzz_1e21_V_per_m2": 16.8, "asymmetry": 0.19, "isotope": "69Ga", "quadrupole_coupling_size_MHz": 69.4, "highest_NQR_line_MHz": 34.9}}}, "ground_state": {"method": "r²SCAN", "program": "dft", "energy_above_hull_meV_per_atom": 102, "magnetic_order": "none"}, "notes_on_the_results": {"notes": ["By Löwdin's projections in the DFT code, Ir's d orbitals hold 8.15 electrons, and dxy + dx²−y² − (dxz + dyz)/2 − dz² is +0.05, with z along the axis of Vzz. These counts move charge from anions to cations, so they compare only between sites with like neighbours, and to about 0.03 electron. A positive imbalance makes Vzz more positive, but uneven p orbitals, which aren't counted, often outweigh it.", "The gradient at Ir is less sure than the known error says.", "At Cu, Ga1, Ga2, Ga3 and Ga4, a coarser mesh of k-points may change the gradient by up to a quarter, or by 0.04 × 10²¹ V/m² where it is small.", "Where the asymmetry is near 1, Vzz's sign and axis say little."]}, "run_times": {"this_property": ["r²SCAN single point with electric field gradients (11 atoms, 1,080 k-points): 1.9 min on 4 vCPUs (Intel Xeon).", "r²SCAN single point with electric field gradients on a coarser k-mesh as a check (11 atoms, 576 k-points): 70 s on 4 vCPUs (Intel Xeon).", "r²SCAN single point (11 atoms, 576 k-points): 41 s on 16 vCPUs (Intel Xeon).", "Together these used 23 vCPU-minutes."]}}